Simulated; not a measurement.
{"formula": "NiRh3Se8", "space_group": "C2/m", "property": "one free layer's structure and bands, and the energy to peel it off the crystal", "method": {"name": "r²SCAN+rVV10", "program": "dft", "known_error": "In our tests its exfoliation energies lay within the wide scatter of measurements for three crystals and 35% under the one measurement for a fourth, and of gapless layers only graphene has been compared, whose work function it put 0.3 eV too low."}, "notes": ["Energies are for each Å² that the layer has in the crystal.", "The layer's values leave out spin–orbit coupling.", "The shortest contact between the crystal's layers is Se–Se.", "The layer was relaxed with about 14 Å of vacuum between its images, keeping its symmetry, and wasn't tested for distortions or unstable vibrations. Its cell is converged to about 0.3% by its stress, with any steps made between relaxations in fixed cells.", "The space group and the ground state are the bulk crystal's, as are the sizes of the errors in the later notes, though their warnings about the method hold for the layer too."], "caution": "Some of these results are doubtful; see the notes after them.", "values": {"exfoliation_energy_meV_per_Å2": 44.3, "exfoliation_energy_meV_per_atom": 168, "exfoliation_energy_from_a_better_stacking_meV_per_Å2": 44.7, "layer_band_gap_eV": 0.0, "layer_states_at_fermi_level_per_eV_per_atom": 0.73, "layer_work_function_eV": 5.69, "layer_magnetic_order": "none", "layer_thickness_between_outermost_nuclei_Å": 2.87, "layer_strain_when_freed_percent": {"least": -3.9, "greatest": -3.6}, "layer_spacing_in_the_crystal_Å": 5.02, "shortest_contact_between_layers_Å": 3.17}, "structure": {"free_layer": {"layer_group_in_its_standard_setting": "p-3m1", "cell": {"a": 6.984, "b": 6.984, "gamma": 120.0}, "columns": ["element", "x", "y", "height_Å"], "atoms": [["Ni", 0.0, 0.0, 0.0], ["Rh", 0.0, 0.5, 0.0], ["Rh", 0.5, 0.0, 0.0], ["Rh", 0.5, 0.5, 0.0], ["Se", 0.6667, 0.3333, -1.435], ["Se", 0.1598, 0.3196, -1.375], ["Se", 0.1598, 0.8402, -1.375], ["Se", 0.6804, 0.8402, -1.375], ["Se", 0.3196, 0.1598, 1.375], ["Se", 0.8402, 0.1598, 1.375], ["Se", 0.8402, 0.6804, 1.375], ["Se", 0.3333, 0.6667, 1.435]], "relaxed_in": "r²SCAN+rVV10"}, "bulk_crystal": {"cell": {"a": 10.038, "b": 7.265, "c": 8.044, "beta": 128.76}, "sites": [["Ni", "2a", 0, 0, 0], ["Rh", "2b", 0, 0.5, 0], ["Rh", "4f", 0.25, 0.25, 0.5], ["Se", "4i", 0.0352, 0, 0.3238], ["Se", "4i", 0.4647, 0, 0.6664], ["Se", "8j", 0.2063, 0.2431, 0.1624]], "relaxed_in": "r²SCAN+rVV10", "starting_structure": "a calculated one from the Alexandria database"}}, "ground_state": {"method": "r²SCAN+rVV10", "program": "dft", "energy_above_hull_meV_per_atom": 51, "magnetic_order": "none"}, "notes_on_the_results": {"notes": ["By an estimate from runs of rigid layers, the crystal would gain 0.3 meV/Å² by sliding its layers to another stacking."]}, "run_times": {"this_property": ["r²SCAN+rVV10 single point, 14 runs (12 atoms): from 12 s (64 k-points, cell with vacuum) to 84 s (832 k-points) on 16 vCPUs, summing to 8.7 min.", "r²SCAN+rVV10 single point (12 atoms, 64 k-points, cell with vacuum): 22 s on 4 vCPUs (Intel Xeon).", "r²SCAN+rVV10 relaxation in a fixed cell, 4 runs (12 atoms, 64 k-points, cell with vacuum): from 7 s (4 steps) to 27 s (5 steps) on 16 vCPUs, summing to 54 s.", "r²SCAN+rVV10 single point with band energies (12 atoms, 64 k-points, bands at 57 k-points, cell with vacuum): 27 s on 16 vCPUs (Intel Xeon).", "Together these used 2.7 vCPU-hours."]}}